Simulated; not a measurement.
{"formula": "BaLaCoNbO6", "space_group": "P1", "property": "relaxed structure and formation energy", "method": {"name": "r²SCAN+U (U = 2.3 eV on Co)", "program": "dft", "known_error": "On oxides and halides with a U in our tests, it missed measured formation enthalpies by 0.03 eV per atom and volumes by 1% on average. Its competing phases and elements may have used any of our builds. Put on one zero, their energies agreed within 0.13 meV per atom in nine of ten, but about one magnetic run in fifty ended in another state."}, "notes": ["A learned potential took the relaxation's first steps, and DFT finished it. No distortion of lower symmetry was looked for, except any that an order of spins or orbitals brings, so the crystal may be unstable against one.", "The hull is built from a list of measured and predicted phases of these elements, in the same method. Most of those were relaxed by a learned potential and then loosely by DFT, which in a few left the potential's cell as it was.", "The energies of the metals with a U, and of O₂, F₂ and Cl₂, each have a shift that is fitted to measured formation enthalpies.", "A label such as O1 counts that element's sites, in the structure's order.", "Our list of phases has no other structure of this formula, so none was compared.", "Its gap is called direct or indirect in the zone of the magnetic cell, which is twice as large as the crystal's primitive cell and folds its bands.", "In our tests on oxides, the gap in r²SCAN with a U missed measured ones by 0.5 eV on average, and was about as often too wide as too narrow.", "r²SCAN+U can choose the wrong magnetic order, or give one to a crystal that really has none."], "caution": "Some of these results are doubtful; see the notes after them.", "values": {"formation_energy_eV_per_atom": -3.014, "energy_above_hull_meV_per_atom": 26, "band_gap_eV": 2.84, "gap_is_direct": false, "least_direct_gap_eV": 2.97, "density_g_per_cm3": 6.58, "volume_Å3_per_atom": 13.23, "magnetic_order": "antiferromagnetic", "kind_of_order_is_decided_in_this_method": true, "net_moment_μB_per_formula_unit": 0.0, "dimensions_of_bonding": 3, "is_polar": true, "nearest_neighbours_Å": {"Nb–O": 1.96, "Co–O": 2.1, "La–O": 2.44, "Ba–O": 2.63}, "neighbours": {"Ba": "12 O at 2.63 to 3.13 Å [distorted BaO₁₂ cuboctahedron]", "La": "12 O (6 at 2.44 to 2.61 and 6 at 3.12 to 3.29 Å) [distorted LaO₁₂ cuboctahedron]", "Co": "6 O (1 at 2.10, 3 at 2.11 and 2 at 2.13 Å) [CoO₆ octahedron, angles 82 to 95°]", "Nb": "6 O at 1.96 to 2.02 Å [NbO₆ octahedron, angles 82 to 96°]", "O1": "1 Nb at 1.96 Å, 1 Co at 2.11 Å (Nb–O–Co 161°), 2 La at 2.61 and 3.17 Å and 2 Ba at 2.63 and 3.13 Å", "O2 and O3": "1 Nb at 1.99 to 2.00 Å, 1 Co at 2.10 to 2.11 Å (Nb–O–Co 167 to 168°), 2 La (1 at 2.55 to 2.57 and 1 at 3.12 to 3.15 Å) and 2 Ba at 2.77 to 2.94 Å", "O4 and O5": "1 Nb at 1.98 to 2.02 Å, 1 Co at 2.13 Å (Nb–O–Co 152 to 159°), 1 La at 2.44 to 2.53 Å and 2 Ba at 2.73 to 3.04 Å", "O6": "1 Nb at 2.01 Å, 1 Co at 2.11 Å (Nb–O–Co 156°), 1 La at 2.48 Å and 2 Ba at 2.71 and 3.07 Å"}, "shortest_distances_of_other_pairs_Å": {"La–Nb": 3.43, "La–Co": 3.44, "Ba–Co": 3.49, "Ba–Nb": 3.5, "Ba–La": 3.94}, "lowest_mixture_of_other_formulas": [{"formula": "Ba3CoNb2O9", "space_group": "P-3m1", "share_of_atoms": 0.5, "formation_energy_eV_per_atom": -3.058, "structure_is_from": "the Materials Project"}, {"formula": "La3NbO7", "space_group": "Pnma", "share_of_atoms": 0.367, "formation_energy_eV_per_atom": -3.672, "structure_is_from": "the Materials Project"}, {"formula": "CoO", "space_group": "P6_3mc", "share_of_atoms": 0.133, "formation_energy_eV_per_atom": -1.233, "structure_is_from": "the Materials Project"}], "energy_above_that_mixture_meV_per_atom": 26}, "structure": {"cell": {"a": 5.691, "b": 5.704, "c": 5.729, "alpha": 119.77, "beta": 119.71, "gamma": 90.15}, "sites": [["Ba", "1a", 0, 0, 0], ["La", "1a", 0.4925, 0.5171, 0.0044], ["Co", "1a", 0.2523, 0.7521, 0.5028], ["Nb", "1a", 0.7529, 0.2512, 0.5019], ["O", "1a", 0.0313, 0.4478, 0.496], ["O", "1a", 0.032, 0.505, 0.988], ["O", "1a", 0.4921, 0.97, 0.0157], ["O", "1a", 0.498, 0.0973, 0.5784], ["O", "1a", 0.5379, 0.5172, 0.4672], ["O", "1a", 0.9293, 0.9413, 0.4674]], "relaxed_in": "r²SCAN+U (U = 2.3 eV on Co)", "before_relaxation": {"source": "a calculated one from the Alexandria database", "space_group": "P1", "cell": {"a": 5.754, "b": 5.774, "c": 5.782, "alpha": 119.87, "beta": 119.71, "gamma": 90.17}, "sites": [["Ba", "1a", 0, 0, 0], ["La", "1a", 0.4891, 0.5213, 0.0047], ["Co", "1a", 0.2524, 0.7523, 0.5037], ["Nb", "1a", 0.7536, 0.2517, 0.5029], ["O", "1a", 0.0349, 0.4456, 0.4964], ["O", "1a", 0.0417, 0.5077, 0.9924], ["O", "1a", 0.4889, 0.9636, 0.0137], ["O", "1a", 0.5011, 0.1056, 0.5901], ["O", "1a", 0.5395, 0.5182, 0.4657], ["O", "1a", 0.926, 0.9354, 0.4635]]}}, "notes_on_the_results": {"notes": ["Through its 12 O, Ba shares faces with 6 La, 4 Co and 4 Nb, and corners with 12 Ba. Through its 12 O, La shares faces with 6 Ba, 4 Co and 4 Nb, and corners with 12 La. Through its 6 O, Co shares faces with 4 Ba and 4 La, and corners with 6 Nb. Through its 6 O, Nb shares faces with 4 Ba and 4 La, and corners with 6 Co.", "The formation energy is relative to bcc Ba, double hcp La, Co's fitted energy, bcc Nb and O₂'s fitted energy.", "The CoO in the mixture lies 4 meV per atom below its usual form, which is in space group Fm-3m (COD 1533087).", "Occupations of the d shells' natural orbitals, out of 1 for each spin, with U = 2.3 eV on Co: Co, majority 1.00 × 2, 0.99 × 3 and minority 0.99 × 2, 0.12 × 2, 0.04.", "The electrons with a U may settle in several states, and this is the lowest that a search found in this cell."]}, "run_times": {"relaxation_and_ground_state": ["The learned potential PET-OMat, first guess at the structure, which DFT may not use (10 atoms): 10 s on 4 vCPUs (Intel Xeon).", "r²SCAN+U single point, 7 runs: from 7 s (10 atoms, 4×4×4 k-mesh, light settings) to 37 s (10 atoms, 4×4×4 k-mesh, spin-polarised) on 4 vCPUs (AMD EPYC), summing to 2.4 min.", "r²SCAN+U single point, 10 runs (spin-polarised): from 14 s (20 atoms, 32 k-points, light settings) to 78 s (20 atoms, 180 k-points) on 16 vCPUs (AMD EPYC), summing to 4.2 min.", "r²SCAN+U search for the lowest filling of the orbitals, 2 runs (spin-polarised, light settings): 40 s (20 atoms, 12 k-points) and 2.9 min (10 atoms, 3×3×3 k-mesh) on 4 vCPUs (AMD EPYC).", "r²SCAN+U relaxation (10 atoms, 4×4×4 k-mesh, spin-polarised, 6 steps): 21 s on 16 vCPUs (AMD EPYC).", "r²SCAN+U single point with band energies, 3 runs (20 atoms, 180 k-points, spin-polarised): from 57 s (bands at 15 k-points) to 98 s (bands at 146 k-points) on 16 vCPUs (AMD EPYC), summing to 3.6 min.", "Together these used 2.6 vCPU-hours."]}}